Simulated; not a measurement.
{"formula": "Rh8SnGe2", "space_group": "Immm", "property": "band gap", "method": {"name": "HSE06, without phonons or spin–orbit coupling", "program": "dft", "known_error": "In our tests HSE06 closed several narrow gaps, of up to 0.3 eV, and an optical one of 0.75 eV. A zero can also be false where the real crystal has a lower symmetry."}, "values": {"band_gap_eV": 0.0, "band_gap_with_spin_orbit_eV": null}, "structure": {"cell": {"a": 4.02, "b": 6.647, "c": 12.116}, "sites": [["Rh", "4g", 0, 0.3008, 0], ["Rh", "4i", 0, 0, 0.1485], ["Rh", "8l", 0, 0.221, 0.3334], ["Sn", "2b", 0, 0.5, 0.5], ["Ge", "4j", 0.5, 0, 0.3144]], "relaxed_in": "r²SCAN", "starting_structure": "a calculated one from the Alexandria database"}, "ground_state": {"method": "r²SCAN", "program": "dft", "energy_above_hull_meV_per_atom": 89, "band_gap_eV": 0.0, "band_gap_with_spin_orbit_eV": 0.0, "magnetic_order": "none"}, "notes_on_the_results": {"notes": ["HSE06 with spin–orbit coupling wasn't run, since so plain a metal would have no gap with it either."]}, "run_times": {"this_property": ["HSE06 single point with band energies (11 atoms, 135 k-points, bands at 14 k-points): 74 s on 16 vCPUs (Intel Xeon)."]}}